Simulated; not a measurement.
{"material": "Pm-3m TmIn₃(100) on I4₁md NbAs(001)", "family": "joints between two conductors", "design": {"substrate": "NbAs", "film": "TmIn3", "fit": 1}, "method": "One abrupt interface between two stoichiometric slabs in vacuum, at 0 K, with the film strained to the substrate. Indices are on the axes of each space group's standard setting. Each crystal was relaxed beforehand in r²SCAN+rVV10 in VASP. The learned potential PET-MAD ranked its faces and endings, and with D3 chose the arrangement, and but for magnetic metals and some other magnets set the film's thinning and inner displacements and each slab's far face, which DFT holds as they are. On earlier builds of our DFT code (PAW, 480 eV, dipole correction), r²SCAN+rVV10 first relaxed up to 6 Å on each side of the interface, and the same atoms of each slab alone, for up to three pairs of endings. The reported pair is the one that then had the highest work of separation less the cost of its two cuts, which is the potential's less what the bare slabs gain in DFT. The (001) of NbAs is cut with its metal outermost. Wherever its bare slab's outer plane isn't yet wholly of As, the method starts that slab again with its outer bilayer slid and turned over, so that each Nb lies over an atom of As in the next bilayer, and each As over one of Nb. The film is then joined to the substrate again. PET-MAD, with D3, tries 48 placings of the two relaxed slabs as rigid bodies, and r²SCAN+rVV10 relaxes the best. That cell ends 0.22 J/m² below the first, so it's reported, and its positions from the learned potential are that placing's. In the reported joined cell, NbAs's outer plane is wholly of As. The other bare slab is the search's own, and may not be its lowest.", "check_against_measurements": {"summary": "The works were compared with published values for 30 pairs. The 6 pairs of solid elements, whose values rest on estimated surface energies, were 0.27 J/m² off (root mean square), but the 24 of a metal on a carbide, nitride or boride, mostly measured as liquid drops and then raised by 28% (the median by which the solid metals' calculated surface energies exceed their liquids' measured surface tensions), were 1.3 J/m² too high on average, and their differences hardly beat predicting none (1.15 against 1.26 J/m²). The work functions of 41 faces, nearly all of elements, were 0.31 eV off, and 0.11 eV too low on average. Works between other compounds, and the distance, are unchecked. About a fifth of the library was added after this comparison: most of its magnets, ordered alloys and semimetals, every crystal of over 24 atoms, and those with Pr, Nd or a noble gas.", "properties": {"work of separation": {"bar": "missed, with an error in a change of 1.18 J/m², against a bar of 0.45 and 1.44 for predicting no change", "least_change_taken_as_resolved": "1.45 J/m²"}, "contact potential": {"bar": "missed, with an error in a change of 0.41 eV, against a bar of 0.30 and 0.82 for predicting no change", "least_change_taken_as_resolved": "0.45 eV"}}}, "warnings": ["Nothing tests how far the two crystals would react in time, or whether this interface could be grown. Other faces, endings or oxygen contents can give very different values."], "caution": "Some of these results are doubtful; see the notes after them.", "substrate": {"formula": "NbAs", "space_group": "I4_1md", "lattice_lengths_A": [3.454, 3.454, 11.718], "face": "(001)", "cells_in_the_ending": 1, "outer_planes_before_relaxing": "Nb, As at 1.0 Å, Nb at 2.9 Å", "on_the_relaxed_bare_face": "each element's outermost atom lies at a depth of 0.0 Å for As and 1.0 Å for Nb", "bare_work_function_eV": 4.46}, "film": {"formula": "TmIn3", "space_group": "Pm-3m", "lattice_lengths_A": [4.554, 4.554, 4.554], "face": "(100)", "cells_in_the_ending": 1, "outer_planes_before_relaxing": "TmIn, In₂ at 2.3 Å", "on_the_relaxed_bare_face": "each element's outermost atom lies at a depth of 0.0 Å for In and 0.2 Å for Tm", "note": "The lattice lengths are the unstrained crystal's, and the bare levels the strained film's.", "bare_work_function_eV": 3.69}, "fit": "5 cells of TmIn₃(100) on 9 of NbAs(001), with [02-1] along [010], in 107.3 Å² and 132 atoms; the film is strained by +1.7% and +1.7% in the plane and −1.4% along its normal", "values": {"work_of_separation_J_per_m2": 1.54, "shortest_distance_across_A": 2.7, "contact_potential_eV": -0.77}, "standard_errors": {}, "definitions": {"work_of_separation_J_per_m2": "The energy to part the interface into two relaxed slabs, with the film still strained.", "shortest_distance_across_A": "The shortest distance between an atom of the substrate and one of the film.", "contact_potential_eV": "The film's work function less the substrate's, on the bare faces that join."}, "search": ["the learned potential PET-MAD, with D3's dispersion, relaxed 32 placings of 2 pairs of endings, and has a work of separation of 2.88 J/m² for the first joined cell, against its own bare slabs", "NbAs ends, before relaxing and in one cell of its face, in Nb, As at 1.0 Å, Nb at 2.9 Å", "TmIn₃ ends, before relaxing and in one cell of its face, in TmIn, In₂ at 2.3 Å", "the potential has no spin, and was given Y in place of Tm"], "other_endings": ["ranked 0.18 J/m² behind, before the first pair was started again, was the pair with TmIn₃ ending in In₂, TmIn at 2.3 Å", "only the first pair of endings was started again, so the others' values aren't given", "another pair of endings tied with the first, in that ranking or in the potential's alone"], "bonding": "shortest distance across 2.70 Å (In–As, the film's atom first); contacts within 1.17 times their covalent radii and 0.7 Å of both atoms' shortest: In–As 6.5 per nm² at 2.70–3.04 Å, Tm–As 11.2 per nm² at 2.74–3.19 Å, Tm–Nb 0.9 per nm² at 3.13 Å, In–Nb 3.7 per nm² at 3.35–3.37 Å", "structure": {"cell_A": [[10.361, 0.0, 0.0], [0.0, 10.361, 0.0], [0.0, 0.0, 38.4]], "symbols": "As Nb As Nb As Nb As Nb As Nb As Nb As Nb As Nb As Nb As Nb As Nb As Nb As Nb As Nb As Nb As Nb As Nb As Nb As Nb As Nb As Nb As Nb As Nb As Nb As Nb As Nb As Nb As Nb As Nb As Nb As Nb As Nb As Nb As Nb As Nb As Nb In In Tm In In In Tm In In In Tm In In In Tm In In In Tm In In In Tm In In In Tm In In In Tm In In In Tm In In In Tm In In In Tm In In In Tm In In In Tm In In In Tm In In In Tm In", "substrate_atoms": 72, "positions_from_the_learned_potential_A": [[1.72, 1.72, 7.42], [0.0, 10.35, 8.34], [0.0, 1.72, 10.34], [1.73, 10.36, 11.32], [0.0, 10.36, 13.25], [1.73, 1.72, 14.21], [5.18, 1.72, 17.01], [3.46, 6.9, 16.01], [1.72, 5.17, 7.42], [0.0, 3.45, 8.34], [0.0, 5.17, 10.34], [1.73, 3.45, 11.32], [0.0, 3.45, 13.25], [1.73, 5.18, 14.21], [1.73, 8.63, 17.01], [0.0, 10.36, 16.01], [1.72, 8.63, 7.42], [0.0, 6.9, 8.34], [0.0, 8.63, 10.34], [1.73, 6.9, 11.32], [0.0, 6.9, 13.25], [1.73, 8.63, 14.21], [1.73, 5.18, 17.01], [6.91, 10.36, 16.0], [5.18, 1.72, 7.42], [3.45, 10.35, 8.34], [3.45, 1.72, 10.34], [5.18, 10.36, 11.32], [3.45, 10.36, 13.25], [5.18, 1.72, 14.21], [8.64, 8.63, 17.01], [3.45, 3.45, 16.0], [5.18, 5.17, 7.42], [3.45, 3.45, 8.34], [3.45, 5.17, 10.34], [5.18, 3.45, 11.32], [3.45, 3.45, 13.25], [5.18, 5.18, 14.21], [5.18, 8.63, 17.01], [6.91, 6.9, 16.01], [5.18, 8.63, 7.42], [3.45, 6.9, 8.34], [3.45, 8.63, 10.34], [5.18, 6.9, 11.32], [3.45, 6.9, 13.25], [5.18, 8.63, 14.21], [1.73, 1.72, 17.01], [0.0, 3.45, 16.01], [8.63, 1.72, 7.42], [6.91, 10.35, 8.34], [6.91, 1.72, 10.34], [8.64, 10.36, 11.32], [6.91, 10.36, 13.25], [8.64, 1.72, 14.21], [5.18, 5.18, 17.01], [6.91, 3.45, 16.01], [8.63, 5.17, 7.42], [6.91, 3.45, 8.34], [6.91, 5.17, 10.34], [8.64, 3.45, 11.32], [6.91, 3.45, 13.25], [8.64, 5.18, 14.21], [8.64, 5.18, 17.01], [0.0, 6.9, 16.01], [8.63, 8.63, 7.42], [6.91, 6.9, 8.34], [6.91, 8.63, 10.34], [8.64, 6.9, 11.32], [6.91, 6.9, 13.25], [8.64, 8.63, 14.21], [8.64, 1.72, 17.01], [3.46, 10.36, 16.01], [8.64, 3.4, 30.98], [1.39, 2.36, 30.98], [9.68, 1.33, 28.55], [0.36, 4.43, 28.67], [8.64, 3.39, 26.31], [1.39, 2.36, 26.31], [9.68, 1.32, 24.06], [0.36, 4.43, 24.08], [8.64, 3.4, 21.79], [1.39, 2.36, 21.79], [9.68, 1.32, 19.67], [0.36, 4.43, 19.45], [6.57, 7.54, 30.98], [9.68, 6.51, 30.98], [7.61, 5.47, 28.55], [8.65, 8.58, 28.67], [6.57, 7.54, 26.31], [9.68, 6.5, 26.31], [7.61, 5.47, 24.06], [8.64, 8.58, 24.08], [6.57, 7.54, 21.79], [9.68, 6.5, 21.79], [7.61, 5.47, 19.67], [8.64, 8.58, 19.45], [2.43, 5.47, 30.98], [5.54, 4.43, 30.98], [3.47, 3.4, 28.55], [4.5, 6.5, 28.67], [2.43, 5.47, 26.31], [5.54, 4.43, 26.31], [3.46, 3.4, 24.06], [4.5, 6.5, 24.08], [2.43, 5.47, 21.79], [5.54, 4.43, 21.79], [3.46, 3.4, 19.67], [4.5, 6.5, 19.45], [0.35, 9.61, 30.98], [3.46, 8.58, 30.98], [1.39, 7.54, 28.55], [2.43, 0.29, 28.67], [0.36, 9.61, 26.31], [3.46, 8.58, 26.31], [1.39, 7.54, 24.06], [2.43, 0.29, 24.08], [0.36, 9.61, 21.79], [3.46, 8.58, 21.79], [1.39, 7.54, 19.67], [2.43, 0.29, 19.45], [4.5, 1.32, 30.98], [7.61, 0.29, 30.98], [5.54, 9.61, 28.55], [6.57, 2.36, 28.67], [4.5, 1.32, 26.31], [7.61, 0.29, 26.31], [5.54, 9.61, 24.06], [6.57, 2.36, 24.08], [4.5, 1.32, 21.79], [7.61, 0.29, 21.79], [5.54, 9.61, 19.67], [6.57, 2.36, 19.45]], "relaxed_positions_A": [[1.72, 1.72, 7.42], [0.0, 10.35, 8.34], [0.0, 1.72, 10.34], [1.73, 10.36, 11.32], [0.01, 10.35, 13.25], [1.73, 1.71, 14.22], [5.16, 1.71, 17.12], [3.44, 6.89, 16.07], [1.72, 5.17, 7.42], [0.0, 3.45, 8.34], [0.0, 5.17, 10.34], [1.73, 3.45, 11.32], [0.01, 3.45, 13.27], [1.72, 5.18, 14.22], [1.72, 8.67, 16.99], [0.01, 10.36, 15.97], [1.72, 8.63, 7.42], [0.0, 6.9, 8.34], [0.0, 8.63, 10.34], [1.73, 6.9, 11.32], [0.0, 6.89, 13.25], [1.73, 8.62, 14.19], [1.75, 5.18, 17.13], [6.88, 10.36, 15.98], [5.18, 1.72, 7.42], [3.45, 10.35, 8.34], [3.45, 1.72, 10.34], [5.18, 10.36, 11.32], [3.45, 10.36, 13.27], [5.19, 1.72, 14.22], [8.64, 8.63, 16.91], [3.45, 3.45, 16.01], [5.18, 5.17, 7.42], [3.45, 3.45, 8.34], [3.45, 5.17, 10.34], [5.18, 3.45, 11.32], [3.45, 3.45, 13.27], [5.18, 5.18, 14.22], [5.19, 8.58, 16.98], [6.91, 6.89, 15.97], [5.18, 8.63, 7.42], [3.45, 6.9, 8.34], [3.45, 8.63, 10.34], [5.18, 6.9, 11.32], [3.46, 6.9, 13.27], [5.18, 8.64, 14.19], [1.72, 1.74, 17.12], [0.02, 3.44, 16.06], [8.63, 1.72, 7.42], [6.91, 10.35, 8.34], [6.91, 1.72, 10.34], [8.64, 10.36, 11.32], [6.91, 10.36, 13.25], [8.64, 1.73, 14.18], [5.19, 5.15, 17.12], [6.89, 3.45, 16.06], [8.63, 5.17, 7.42], [6.91, 3.45, 8.34], [6.91, 5.17, 10.34], [8.64, 3.45, 11.32], [6.9, 3.45, 13.27], [8.63, 5.17, 14.19], [8.68, 5.18, 16.97], [0.03, 6.89, 15.98], [8.63, 8.63, 7.42], [6.91, 6.9, 8.34], [6.91, 8.63, 10.34], [8.64, 6.9, 11.32], [6.9, 6.9, 13.25], [8.63, 8.63, 14.13], [8.6, 1.71, 16.96], [3.46, 10.36, 16.07], [8.64, 3.4, 30.71], [1.39, 2.37, 30.71], [9.68, 1.33, 28.28], [0.36, 4.44, 28.4], [8.64, 3.4, 26.04], [1.39, 2.36, 26.04], [9.7, 1.32, 23.79], [0.36, 4.41, 23.79], [8.64, 3.4, 21.57], [1.45, 2.4, 21.53], [9.91, 1.28, 19.33], [0.12, 4.31, 19.29], [6.57, 7.55, 30.71], [9.68, 6.51, 30.71], [7.61, 5.48, 28.28], [8.64, 8.58, 28.4], [6.57, 7.54, 26.04], [9.68, 6.51, 26.04], [7.58, 5.48, 23.79], [8.64, 8.58, 23.78], [6.48, 7.57, 21.57], [9.66, 6.42, 21.56], [7.36, 5.53, 19.34], [8.64, 8.57, 19.61], [2.42, 5.47, 30.71], [5.53, 4.44, 30.71], [3.46, 3.4, 28.28], [4.5, 6.51, 28.4], [2.42, 5.47, 26.04], [5.53, 4.44, 26.04], [3.46, 3.4, 23.84], [4.47, 6.5, 23.79], [2.46, 5.4, 21.53], [5.46, 4.4, 21.54], [3.47, 3.37, 19.13], [4.37, 6.76, 19.29], [0.35, 9.62, 30.71], [3.46, 8.58, 30.71], [1.39, 7.55, 28.28], [2.43, 0.29, 28.4], [0.35, 9.62, 26.04], [3.46, 8.58, 26.04], [1.37, 7.52, 23.79], [2.45, 0.3, 23.8], [0.44, 9.6, 21.56], [3.46, 8.59, 21.58], [1.34, 7.31, 19.36], [2.55, 0.07, 19.29], [4.49, 1.33, 30.71], [7.6, 0.3, 30.71], [5.53, 9.62, 28.28], [6.57, 2.37, 28.4], [4.5, 1.33, 26.04], [7.6, 0.29, 26.04], [5.55, 9.64, 23.8], [6.56, 2.39, 23.79], [4.46, 1.4, 21.55], [7.63, 0.38, 21.56], [5.58, 9.87, 19.37], [6.8, 2.5, 19.28]], "largest_force_eV_per_A": 0.073}, "notes_on_the_results": {"warnings": ["The joined cell has rearranged, moving an atom of Nb in NbAs by 2.1 Å, and another search could end elsewhere.", "Alone, the slab of NbAs has rearranged, moving an atom of Nb by 2.1 Å, much as in the joined cell. Its bare levels are that slab's, and the work is measured against it.", "The 4f electrons of Tm are held in the core, as for a trivalent atom. The earlier builds, which ran the first relaxations and any first HSE06 run, had pslibrary's PAW files with an added f projector that was set by agreement with VASP.", "The new slab is one more start, and not a search of the face's reconstructions, and the second joined cell is one more placing. A lower joined cell would have a higher work, and could have another line-up and dipole. The comparison with measurements had each search's own bare slabs and joined cell, so it doesn't test a work that is found this way.", "The pairs of endings were ranked before this one was started again, and another could come first if it were too. The standard errors don't allow for that, or for a tie between endings."]}, "run_times": ["structure search with the learned potential PET-MAD and D3 (132 atoms): 283 s on 16 vCPUs (AMD EPYC).", "r²SCAN+rVV10 relaxation of a slab in our DFT code, 5 runs (60 to 132 atoms): 77 to 681 s each on 16 vCPUs (AMD EPYC, Intel Xeon).", "r²SCAN+rVV10 single point of a slab in our DFT code, 2 runs (132 atoms): 164 to 222 s each on 60 vCPUs (AMD EPYC, Intel Xeon).", "r²SCAN+rVV10 single point of a slab in our DFT code, 3 runs (60 to 72 atoms): 50 to 179 s each on 16 vCPUs (AMD EPYC, Intel Xeon).", "r²SCAN+rVV10 single point of a slab in our DFT code, 2 runs (132 atoms): 131 to 368 s each on 32 vCPUs (AMD EPYC, Intel Xeon).", "r²SCAN+rVV10 single point of a slab in our DFT code, 3 runs (60 to 72 atoms): 29 to 87 s each on 16 vCPUs (AMD EPYC, Intel Xeon).", "r²SCAN+rVV10 relaxation of a slab in our DFT code (72 atoms): 423 s on 8 vCPUs (AMD EPYC).", "search of a film's placings with the learned potential PET-MAD and D3 (132 atoms): 45 s on 16 vCPUs (Intel Xeon).", "r²SCAN+rVV10 relaxation of a slab in our DFT code (132 atoms): 316 s on 16 vCPUs (Intel Xeon)."]}